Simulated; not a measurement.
{"material": "amorphous C₅₁H₄₉ at 1.536 g/cm³", "family": "covalent amorphous films", "design": {"base": "C", "second": "H", "second_percent": 49, "third": null, "third_percent": 0, "fourth": null, "fourth_percent": 0, "packing": 68}, "nominal_atomic_percent": {"C": 51.0, "H": 49.0}, "method": "One cell of this glass, which learned potentials quenched from the melt and DFT then relaxed. One cell's values scatter about the glass's. Springs hindered gas molecules from forming while it was hot, and where there is Si they also hinder any O from bonding to C or H. The density is an input. So fast a quench leaves far more dangling bonds than a real film has, and the composition may really crystallise or unmix. VASP then calculated the cells in r²SCAN+rVV10 at one k-point, without spin. A learned potential proposes how the ions follow a strain or a field, and directions in which it slides are pinned. That can leave one cell's modulus a fifth too high. The moduli are Voigt's averages, an upper bound. Neighbours are counted within 0.4 Å of the sum of their covalent radii but not across four-membered rings, and their means are over the atoms other than hydrogen. The mean bond length averages each kind of bond's median, and leaves out bonds to hydrogen. The formation energy is from the elements' crystals and molecules, with no correction. The electrons' responses are plain r²SCAN's. The spectrum is of independent electrons on a finer mesh, with the empty bands raised by HSE06's shift. The index is at 633 nm, from ε∞ in a finite field, with that spectrum's dispersion.", "check_against_measurements": {"summary": "Against measurements on deposited films, at their measured densities, this method's mean error, and its root-mean-square error in a change, were: Young's modulus 15% high and 31% (9 cases, and 4 with no value); index 31% high and 76% (10 cases, and 7 with no value); dielectric constant κ 4% low and 23% (13 cases, and 1 with no value). Over amorphous materials of all sorts, they were 1% high and 2% for 50 bond lengths, and 1% high and 13% for 53 coordination numbers. The index did no better than predicting no change. No formation energy or thermal conductivity was compared.", "properties": {"Young's modulus": {"bar": "missed, with an error in a change of 31%, against a bar of 22% and 143% for predicting no change", "least_change_taken_as_resolved": "37%"}, "dielectric constant κ": {"bar": "missed, with an error in a change of 23%, against a bar of 15% and 40% for predicting no change", "least_change_taken_as_resolved": "27%"}, "mean bond length": {"bar": "missed, with an error in a change of 2.7% among films, against a bar of 2% and 22% for predicting no change", "least_change_taken_as_resolved": "4%"}, "mean coordination number": {"bar": "missed, with an error in a change of 13% (15% among films), against a bar of 10% and 69% for predicting no change", "least_change_taken_as_resolved": "17%"}}, "failed": {"refractive index": "an error in a change of 76%, against a bar of 3.5% and 18% for predicting no change"}}, "atoms_in_the_cell": {"C": 77, "H": 74}, "density_g_per_cm3": 1.536, "youngs_modulus_gpa": 52.199, "mean_coordination": 3.377, "mean_bond_length_angstrom": 1.464, "formation_energy_ev_per_atom": 0.05, "pressure_gpa": 3.424, "bulk_modulus_gpa": 50.054, "shear_modulus_gpa": 19.68, "hse06_gap_between_levels_at_gamma_ev": 0.266, "failures": ["It gave no response to a field. Its gap in r²SCAN is under 0.25 eV, which is too narrow for a finite field."], "structure_from_the_learned_potential": {"cubic_cell_side_angstrom": 10.261, "positions_angstrom": {"C": [[7.286, 6.324, 9.867], [8.014, 4.662, 1.399], [8.232, 7.324, 5.145], [1.058, 9.058, 5.218], [6.172, 7.688, 3.854], [8.753, 4.971, 5.873], [7.27, 0.603, 0.391], [7.046, 3.415, 5.985], [1.681, 0.545, 3.043], [6.624, 4.025, 9.713], [4.926, 1.197, 0.3], [1.231, 5.962, 6.609], [1.48, 6.718, 2.759], [0.24, 0.998, 7.253], [7.339, 6.945, 4.168], [5.822, 5.594, 8.106], [2.859, 6.982, 2.249], [1.543, 5.332, 8.023], [5.197, 7.129, 3.035], [7.027, 4.015, 2.364], [6.05, 0.818, 1.019], [8.24, 1.186, 6.183], [2.15, 3.938, 7.748], [1.371, 0.19, 7.79], [2.291, 9.459, 9.913], [7.3, 0.674, 9.261], [0.278, 5.226, 8.862], [4.793, 0.813, 4.688], [3.729, 1.658, 1.019], [9.277, 9.234, 6.261], [2.501, 10.185, 6.836], [8.487, 0.895, 2.585], [9.754, 3.05, 4.572], [7.099, 0.64, 5.54], [4.885, 9.766, 4.244], [0.093, 6.889, 6.268], [4.984, 1.297, 9.188], [9.299, 0.343, 6.57], [3.372, 6.91, 0.846], [2.08, 4.208, 2.804], [3.305, 8.894, 7.041], [3.563, 1.551, 4.486], [2.646, 3.839, 1.601], [2.498, 3.785, 4.061], [4.782, 3.63, 4.956], [8.232, 2.667, 6.49], [5.937, 1.431, 5.239], [0.375, 7.568, 2.148], [7.895, 7.493, 0.285], [0.03, 10.096, 9.816], [2.515, 7.102, 9.815], [9.794, 0.615, 0.503], [1.001, 5.242, 2.662], [6.596, 6.571, 8.686], [0.276, 8.383, 6.339], [3.901, 3.146, 1.4], [4.087, 8.664, 8.293], [3.603, 2.918, 4.451], [2.206, 0.878, 4.423], [1.937, 10.048, 5.431], [3.803, 7.276, 3.193], [3.321, 8.505, 9.573], [8.191, 8.694, 5.569], [7.416, 4.774, 5.93], [4.238, 8.144, 0.492], [8.507, 0.276, 1.204], [1.336, 10.094, 9.13], [9.392, 3.583, 5.942], [5.92, 2.843, 5.459], [6.011, 8.982, 4.467], [7.09, 9.518, 5.216], [7.324, 5.026, 0.117], [4.659, 4.975, 4.963], [9.201, 6.371, 5.745], [5.83, 4.312, 8.62], [6.165, 1.006, 8.543], [2.716, 6.023, 8.765]], "H": [[4.065, 9.368, 3.669], [4.001, 8.833, 6.206], [5.217, 5.815, 7.242], [1.705, 1.421, 2.406], [3.19, 0.781, 6.853], [3.399, 6.362, 7.993], [3.117, 4.043, 7.249], [7.677, 7.511, 1.354], [10.088, 6.207, 9.016], [5.534, 6.415, 2.294], [1.458, 7.283, 9.988], [4.432, 3.631, 0.576], [2.247, 10.0, 2.58], [0.649, 0.231, 3.111], [8.498, 9.454, 1.337], [8.224, 2.799, 7.587], [5.947, 0.731, 2.091], [5.242, 7.893, 0.162], [8.852, 1.915, 2.533], [1.046, 5.104, 5.973], [0.051, 1.519, 0.811], [0.207, 5.138, 3.4], [0.607, 8.627, 2.13], [4.307, 8.906, 1.263], [6.755, 5.601, 5.892], [6.644, 7.566, 8.26], [9.815, 1.967, 4.598], [5.248, 3.54, 8.144], [0.485, 4.787, 9.838], [1.554, 1.695, 4.758], [6.193, 1.054, 7.473], [1.52, 6.947, 3.826], [3.962, 5.991, 0.734], [8.976, 7.508, 0.177], [2.837, 1.531, 0.407], [3.608, 1.088, 1.929], [9.124, 0.341, 3.27], [9.701, 9.223, 9.532], [0.534, 5.106, 1.687], [6.743, 3.023, 2.025], [2.162, 6.397, 6.236], [9.705, 7.427, 2.701], [0.664, 1.674, 6.509], [7.428, 5.959, 3.741], [10.24, 3.547, 6.608], [10.113, 1.629, 8.059], [4.098, 1.59, 8.637], [4.663, 7.759, 8.146], [2.054, 4.318, 4.888], [8.216, 0.477, 8.733], [8.983, 3.306, 3.858], [1.541, 3.31, 7.109], [0.776, 8.592, 7.287], [0.431, 3.417, 4.2], [7.42, 3.913, 3.371], [2.148, 4.186, 0.705], [7.506, 0.917, 3.042], [2.046, 9.451, 0.706], [6.115, 4.598, 2.445], [8.828, 3.959, 1.194], [7.508, 8.406, 10.102], [2.312, 3.398, 8.684], [0.199, 7.25, 1.127], [3.273, 5.227, 9.261], [2.623, 8.062, 6.903], [4.822, 9.446, 8.445], [5.379, 5.69, 5.283], [3.756, 5.401, 4.571], [6.678, 3.016, 10.09], [9.779, 4.612, 8.381], [4.534, 3.201, 2.281], [3.448, 7.522, 4.189], [8.476, 5.54, 1.846], [0.62, 8.905, 4.245]]}}, "structure_relaxed_by_dft": {"cubic_cell_side_angstrom": 10.261, "positions_angstrom": {"C": [[7.318, 6.328, 9.924], [8.001, 4.606, 1.428], [8.235, 7.32, 5.127], [1.071, 9.059, 5.199], [6.191, 7.695, 3.817], [8.736, 4.977, 5.907], [7.286, 0.622, 0.396], [7.031, 3.415, 6.026], [1.671, 0.53, 3.014], [6.594, 4.046, 9.724], [4.922, 1.152, 0.303], [1.249, 5.948, 6.576], [1.466, 6.693, 2.776], [0.252, 1.017, 7.211], [7.369, 6.951, 4.134], [5.862, 5.66, 8.125], [2.86, 6.951, 2.268], [1.538, 5.313, 7.996], [5.215, 7.112, 3.026], [7.012, 3.951, 2.39], [6.052, 0.778, 1.019], [8.243, 1.189, 6.192], [2.132, 3.91, 7.716], [1.389, 0.202, 7.762], [2.237, 9.415, 9.895], [7.325, 0.74, 9.268], [0.257, 5.243, 8.824], [4.803, 0.829, 4.665], [3.71, 1.577, 1.024], [9.279, 9.227, 6.255], [2.519, 10.198, 6.809], [8.508, 0.988, 2.589], [9.827, 3.089, 4.643], [7.093, 0.641, 5.548], [4.898, 9.773, 4.213], [0.107, 6.88, 6.232], [4.988, 1.299, 9.191], [9.307, 0.353, 6.557], [3.384, 6.876, 0.858], [2.024, 4.159, 2.752], [3.333, 8.911, 7.025], [3.576, 1.568, 4.444], [2.52, 3.755, 1.534], [2.524, 3.821, 4.018], [4.769, 3.646, 4.999], [8.227, 2.667, 6.522], [5.929, 1.436, 5.25], [0.374, 7.574, 2.187], [7.934, 7.484, 0.366], [10.244, 10.108, 9.756], [2.516, 7.046, 9.826], [9.811, 0.591, 0.507], [0.963, 5.229, 2.644], [6.644, 6.614, 8.739], [0.287, 8.379, 6.319], [3.803, 3.093, 1.29], [4.079, 8.654, 8.297], [3.616, 2.944, 4.42], [2.221, 0.877, 4.381], [1.955, 10.047, 5.403], [3.805, 7.254, 3.197], [3.294, 8.471, 9.564], [8.192, 8.697, 5.574], [7.401, 4.778, 5.956], [4.211, 8.135, 0.494], [8.52, 0.305, 1.228], [1.31, 10.079, 9.097], [9.389, 3.595, 6.004], [5.896, 2.851, 5.508], [6.015, 8.986, 4.446], [7.089, 9.521, 5.216], [7.319, 5.017, 0.152], [4.645, 4.997, 5.011], [9.2, 6.371, 5.74], [5.83, 4.365, 8.617], [6.183, 1.059, 8.549], [2.717, 5.972, 8.769]], "H": [[4.085, 9.385, 3.616], [4.048, 8.858, 6.201], [5.255, 5.923, 7.272], [1.684, 1.408, 2.375], [3.195, 0.814, 6.796], [3.425, 6.308, 8.012], [3.145, 4.018, 7.314], [7.835, 7.421, 1.452], [10.082, 6.238, 8.957], [5.54, 6.35, 2.321], [1.457, 7.207, 10.015], [4.263, 3.551, 0.404], [2.229, 9.982, 2.537], [0.636, 0.217, 3.109], [8.487, 9.488, 1.416], [8.218, 2.772, 7.625], [5.949, 0.655, 2.092], [5.227, 7.913, 0.17], [8.943, 1.983, 2.505], [1.075, 5.093, 5.928], [0.147, 1.431, 0.86], [0.171, 5.127, 3.391], [0.622, 8.633, 2.186], [4.253, 8.898, 1.271], [6.738, 5.598, 5.864], [6.693, 7.627, 8.348], [9.811, 2.0, 4.619], [5.223, 3.612, 8.132], [0.447, 4.82, 9.815], [1.564, 1.684, 4.725], [6.225, 1.141, 7.48], [1.524, 6.899, 3.852], [3.996, 5.963, 0.772], [8.996, 7.58, 0.137], [2.812, 1.368, 0.44], [3.645, 1.06, 1.976], [9.088, 0.419, 3.317], [9.598, 9.299, 9.401], [0.484, 5.122, 1.667], [6.659, 3.0, 1.993], [2.185, 6.389, 6.213], [9.702, 7.439, 2.745], [0.674, 1.684, 6.457], [7.438, 5.954, 3.72], [10.21, 3.582, 6.705], [10.133, 1.667, 8.011], [4.1, 1.596, 8.638], [4.659, 7.747, 8.143], [2.237, 4.523, 4.791], [8.254, 0.606, 8.738], [9.156, 3.44, 3.864], [1.581, 3.325, 6.984], [0.788, 8.566, 7.274], [0.572, 3.407, 4.395], [7.44, 3.755, 3.372], [1.98, 4.089, 0.651], [7.513, 1.091, 3.012], [1.937, 9.351, 0.676], [6.136, 4.581, 2.546], [8.808, 3.894, 1.196], [7.446, 8.401, 0.033], [2.194, 3.326, 8.643], [0.184, 7.281, 1.158], [3.247, 5.156, 9.273], [2.646, 8.082, 6.858], [4.821, 9.428, 8.488], [5.286, 5.714, 5.47], [3.816, 5.43, 4.488], [6.595, 3.034, 10.102], [9.742, 4.634, 8.353], [4.483, 3.25, 2.131], [3.465, 7.505, 4.204], [8.487, 5.466, 1.896], [0.632, 8.892, 4.224]]}}, "run_times": ["melt and quenches on learned NEPs in LAMMPS, and an anneal on PET-MAD-S 1.6, 6 runs (151 atoms): 5,554 to 8,359 s each on 4 vCPUs (AMD EPYC, Intel Xeon).", "r²SCAN+rVV10 relaxation in VASP, 5 runs (151 atoms): 821 to 4,385 s each on 16 vCPUs (AMD EPYC, Intel Xeon).", "r²SCAN response to a field in VASP, with no result, 3 runs: 93 to 496 s each on 16 vCPUs (AMD EPYC, Intel Xeon).", "r²SCAN+rVV10 elastic constants in VASP, 5 runs (151 atoms): 1,121 to 4,641 s each on 16 vCPUs (AMD EPYC, Intel Xeon).", "HSE06 levels in VASP, 4 runs (151 atoms): 91 to 674 s each on 16 vCPUs (AMD EPYC, Intel Xeon).", "r²SCAN optical spectrum in VASP, 4 runs (151 atoms): 433 to 2,294 s each on 16 vCPUs (AMD EPYC, Intel Xeon).", "r²SCAN response to a field in VASP (151 atoms): 1,604 s on 16 vCPUs (AMD EPYC).", "r²SCAN+rVV10 force constants in VASP (151 atoms): 786 s on 16 vCPUs (AMD EPYC)."]}